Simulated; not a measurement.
{"formula": "ZrPt5", "space_group": "Cmmm", "property": "electric field gradients and quadrupole couplings", "method": {"name": "r²SCAN", "program": "dft", "known_error": "These runs use's own PAW data, which differ from the ground state's."}, "notes": ["The gradients are for atoms at rest. Vzz is the tensor's principal value of largest size. A coupling is the size of eQVzz/h, for the isotope's tabulated quadrupole moment Q (Stone, IAEA, INDC(NDS)-0833, 2021). A site's number counts its element's sites in the structure's order.", "Spin–orbit coupling is left out, which can move the gradients at and beside Pt. In our tests it moved some heavy elements' by next to nothing, and Bi's in Bi₂Se₃ by over half."], "caution": "Some of these results are doubtful; see the notes after them.", "structure": {"cell": {"a": 3.96, "b": 12.054, "c": 4.022}, "sites": [["Zr", "2a", 0, 0, 0], ["Pt", "2c", 0.5, 0, 0.5], ["Pt", "4i", 0, 0.3382, 0], ["Pt", "4j", 0, 0.1681, 0.5]], "relaxed_in": "r²SCAN", "starting_structure": "a calculated one, made by putting other elements into a structure from the Materials Project or the Crystallography Open Database and relaxing it with the learned potential PET-OMat"}, "values": {"sites": {"Zr": {"Vzz_1e21_V_per_m2": 1.97, "asymmetry": 0.69, "isotope": "91Zr", "quadrupole_coupling_size_MHz": 8.39, "highest_NQR_line_MHz": 2.33}, "Pt1": {"Vzz_1e21_V_per_m2": -14.7, "asymmetry": 0.32, "Vzz_axis": "along b"}, "Pt2": {"Vzz_1e21_V_per_m2": -6.89, "asymmetry": 0.17, "Vzz_axis": "along c"}, "Pt3": {"Vzz_1e21_V_per_m2": -3.49, "asymmetry": 0.53, "Vzz_axis": "along a"}}}, "ground_state": {"method": "r²SCAN", "program": "dft", "energy_above_hull_meV_per_atom": 13, "magnetic_order": "none"}, "notes_on_the_results": {"notes": ["By Löwdin's projections in the DFT code, Pt1's d orbitals hold 8.97 electrons, and dxy + dx²−y² − (dxz + dyz)/2 − dz² is −0.02, with z along the axis of Vzz; Pt2's d orbitals hold 9.00 electrons, and dxy + dx²−y² − (dxz + dyz)/2 − dz² is +0.02, with z along the axis of Vzz; Pt3's d orbitals hold 8.98 electrons, and dxy + dx²−y² − (dxz + dyz)/2 − dz² is +0.02, with z along the axis of Vzz. These counts move charge from anions to cations, so they compare only between sites with like neighbours, and to about 0.03 electron. A positive imbalance makes Vzz more positive, but uneven p orbitals, which aren't counted, often outweigh it.", "The gradient at Pt1, Pt2 and Pt3 is what is left of large parts that cancel.", "At Zr, a coarser mesh of k-points may change the gradient by up to a quarter, or by 0.04 × 10²¹ V/m² where it is small.", "We haven't compared a gradient at Pt1, Pt2 and Pt3 with measurement, so the known error doesn't cover it."]}, "run_times": {"this_property": ["r²SCAN single point with electric field gradients (6 atoms, 4,200 k-points): 2.5 min on 4 vCPUs (Intel Xeon).", "r²SCAN single point with electric field gradients on a coarser k-mesh as a check (6 atoms, 1,920 k-points): 20 s on 4 vCPUs (Intel Xeon).", "r²SCAN single point (6 atoms, 864 k-points): 30 s on 4 vCPUs (AMD EPYC).", "Together these used 13 vCPU-minutes."]}}